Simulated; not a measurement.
{"formula": "La2AgAu", "space_group": "Pm", "property": "orbital make-up of the electronic states", "method": {"name": "r²SCAN, with Löwdin's projections of the states", "program": "our DFT code", "known_error": "In our tests on 61 crystals, our DFT code and VASP agreed within 0.05 eV on a centre and 1 point on a share nine times in ten, but another choice of orbitals often changes a share by 10 to 60% of itself, and typically moves a centre by 0.1 eV, or by 0.3 for an early metal's d and 0.7 for a metal's p."}, "notes": ["Our DFT code projects the states on free atoms' orbitals, made orthogonal by Löwdin's method, and our own script averages over energy, so counts and shares are approximate.", "A shell's centre is the mean energy of the middle 80% of its filled states, over all its element's atoms, and its marks are the means around their 10% and 90% points. Its count includes its share of the bonds, so a formally empty shell has one too.", "Energies are from the Fermi level, and states are counted down to −12 eV, or −17 for La 5d. A shell may have gaps between its marks, so its centre is a mean and needn't be a level. Weight in a distant band can pull a mark far out, and the centre too.", "Densities of states are of both spins, and are converged to about 5%, except beside narrow peaks and in dips. Those at the Fermi level are averaged over about 0.1 eV, so beside a steep edge they take in its tail.", "The rest of the states lies in shells that aren't named, such as most elements' outer s, or in no orbital, as between the atoms. Most metals' empty p shells aren't projected on, so their neighbours' counts and shares take in part of that weight.", "The d shell of La is wide enough to take in part of the neighbours' states, so its weight in the filled states and at the Fermi level can be too high.", "The f shell of La is empty in the free atom, so its count is mixed in from other states, and its weight in the filled states and at the Fermi level depends much on the projection.", "These states are calculated without spin–orbit coupling, which would split Au 5d.", "The remaining notes are on the crystal's structure and ground state.", "The crystal's structure is within 0.1 Å of space group Amm2."], "caution": "The crystal's structure or ground state is in some doubt; see the notes after the results.", "structure": {"cell": {"a": 4.003, "b": 4.86, "c": 6.109, "beta": 108.49}, "sites": [["La", "1a", 0, 0, 0], ["La", "1b", 0.266, 0.5, 0.544], ["Ag", "1a", 0.7126, 0, 0.4343], ["Au", "1b", 0.5517, 0.5, 0.1073]], "relaxed_in": "r²SCAN", "starting_structure": "a calculated one from the Alexandria database"}, "values": {"filled_shells": {"La 5d": {"electrons_per_atom": 2.2, "centre_eV": -1.87, "lower_mark_eV": -5.3, "upper_mark_eV": -0.2}, "La 4f": {"electrons_per_atom": 0.1, "centre_eV": -1.92, "lower_mark_eV": -5.4, "upper_mark_eV": -0.1}, "Ag 4d": {"electrons_per_atom": 9.7, "centre_eV": -5.34, "lower_mark_eV": -5.8, "upper_mark_eV": -4.6}, "Au 5d": {"electrons_per_atom": 9.5, "centre_eV": -4.94, "lower_mark_eV": -5.6, "upper_mark_eV": -4.4}}, "states_at_the_fermi_level_per_eV_per_atom": 0.65, "mean_states_per_eV_per_atom_in_ranges_from_the_fermi_level": {"−1.5 to 0 eV": 0.64, "−0.3 to 0 eV": 0.87, "0 to 0.3 eV": 0.77, "0 to 1.5 eV": 1.28}, "shares_at_the_fermi_level_percent": {"La 5d": 69, "La 4f": 7, "Au 5d": 2, "Ag 4d": 1, "the rest": 21}, "states_at_the_fermi_level_per_eV_per_atom_of_its_element": {"La 5d": 0.9, "La 4f": 0.098, "Ag 4d": 0.036, "Au 5d": 0.044}}, "ground_state": {"method": "r²SCAN", "program": "our DFT code", "energy_above_hull_meV_per_atom": 6, "magnetic_order": "none"}, "notes_on_the_results": {"notes": ["Within 1.5 eV of the Fermi level the density of states, per eV and atom and averaged over about 0.1 eV, is highest (1.98) at +0.95 eV. Within 1.5 eV of the Fermi level it is lowest (0.17) at the lower end of that range.", "The remaining notes are on the crystal's structure and ground state.", "Another structure of this formula, one from OQMD in space group P2_1/m, lies 6 meV per atom below the crystal."]}, "run_times": {"this_property": ["Our DFT code, r²SCAN single point with density of states (4 atoms, 378 k-points, 2,856-point k-mesh for the density of states): 66 s on 16 vCPUs (Intel Xeon)."]}}